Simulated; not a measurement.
{"formula": "YbRuIrSi2", "space_group": "I-4m2", "property": "orbital make-up of the electronic states", "method": {"name": "r²SCAN, with Löwdin's projections of the states", "program": "our DFT code", "known_error": "In our tests on 61 crystals, our DFT code and VASP agreed within 0.05 eV on a centre and 1 point on a share nine times in ten, but another choice of orbitals often changes a share by 10 to 60% of itself, and typically moves a centre by 0.1 eV, or by 0.3 for an early metal's d and 0.7 for a metal's p."}, "notes": ["Our DFT code projects the states on free atoms' orbitals, made orthogonal by Löwdin's method, and our own script averages over energy, so counts and shares are approximate.", "A shell's centre is the mean energy of the middle 80% of its filled states, over all its element's atoms, and its marks are the means around their 10% and 90% points. Its count includes its share of the bonds, so a formally empty shell has one too.", "Energies are from the Fermi level, and states are counted down to −12 eV, or −17 for Yb 5d and Si 3p. A shell may have gaps between its marks, so its centre is a mean and needn't be a level. Weight in a distant band can pull a mark far out, and the centre too.", "Densities of states are of both spins, and are converged to about 5%, except beside narrow peaks and in dips. Those at the Fermi level are averaged over about 0.1 eV, so beside a steep edge they take in its tail.", "The rest of the states lies in shells that aren't named, such as most elements' outer s, or in no orbital, as between the atoms. Most metals' empty p shells aren't projected on, so their neighbours' counts and shares take in part of that weight.", "The d shell of Yb is wide enough to take in part of the neighbours' states, so its weight in the filled states and at the Fermi level can be too high.", "These states are calculated without spin–orbit coupling, which would split Ir 5d and Yb 4f.", "The remaining notes are on the crystal's structure and ground state.", "r²SCAN binds trivalent Yb too weakly, by about 0.6 eV for each Yb atom beyond its usual error, and divalent YbCl₂ by 0.4, in our tests against measurement. It also puts Yb's filled 4f levels too high, which narrows the gap of a compound of divalent Yb or closes it."], "caution": "The crystal's structure or ground state is in some doubt; see the notes after the results.", "values": {"filled_shells": {"Yb 5d": {"electrons_per_atom": 1.9, "centre_eV": -4.03, "lower_mark_eV": -9.5, "upper_mark_eV": -0.4}, "Yb 4f": {"electrons_per_atom": 13.6, "centre_eV": -0.67, "lower_mark_eV": -1.0, "upper_mark_eV": -0.3}, "Ru 4d": {"electrons_per_atom": 7.5, "centre_eV": -2.58, "lower_mark_eV": -5.5, "upper_mark_eV": -0.8}, "Ir 5d": {"electrons_per_atom": 8.1, "centre_eV": -3.46, "lower_mark_eV": -5.8, "upper_mark_eV": -1.3}, "Si 3p": {"electrons_per_atom": 2.7, "centre_eV": -3.98, "lower_mark_eV": -6.6, "upper_mark_eV": -1.3}}, "states_at_the_fermi_level_per_eV_per_atom": 0.82, "mean_states_per_eV_per_atom_in_ranges_from_the_fermi_level": {"−1.5 to 0 eV": 2.34, "−0.3 to 0 eV": 1.09, "0 to 0.3 eV": 0.47, "0 to 1.5 eV": 0.35}, "shares_at_the_fermi_level_percent": {"Yb 4f": 61, "Ru 4d": 11, "Yb 5d": 8, "Si 3p": 8, "Ir 5d": 6, "the rest": 6}, "states_at_the_fermi_level_per_eV_per_atom_of_its_element": {"Yb 5d": 0.34, "Yb 4f": 2.51, "Ru 4d": 0.46, "Ir 5d": 0.24, "Si 3p": 0.16}}, "structure": {"cell": {"a": 4.115, "c": 9.699}, "sites": [["Yb", "2a", 0, 0, 0], ["Ru", "2c", 0, 0.5, 0.25], ["Ir", "2d", 0, 0.5, 0.75], ["Si", "4e", 0, 0, 0.3715]], "relaxed_in": "r²SCAN", "starting_structure": "a calculated one from the Open Quantum Materials Database"}, "ground_state": {"method": "r²SCAN", "program": "our DFT code", "energy_above_hull_meV_per_atom": 0, "magnetic_order": "ferromagnetic"}, "notes_on_the_results": {"notes": ["Within 1.5 eV of the Fermi level the density of states, per eV and atom and averaged over about 0.1 eV, is highest (7.46) at −0.75 eV. It stays above half of that from −0.88 to −0.63 eV. Within 1.5 eV of the Fermi level it is lowest (0.27) at +0.95 eV.", "The remaining notes are on the crystal's structure and ground state.", "DFT often gives a metal weak moments that the real one lacks, so this one's may not be real.", "Spin–orbit coupling takes the ground state's density of states at the Fermi level from 0.82 to 1.41 per eV per atom. So large a change may come from a sharp peak, and is then unreliable.", "Spin–orbit coupling takes the ground state's largest spin moment from 0.33 to 0.21 μB."]}, "run_times": {"this_property": ["Our DFT code, r²SCAN single point with density of states (5 atoms, 9×9×9 k-mesh, 17×17×17 k-mesh for the density of states, spin-polarised): 36 s on 16 vCPUs (Intel Xeon)."]}}